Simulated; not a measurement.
{"reaction": "As(NHMe)3 → As(NHMe)2 + NHMe", "what": "Loss of NHMe from tris(methylamino)arsine as a radical, in the gas", "ligands": {"NHMe": "methylamido"}, "about": "Each species is calculated as one uncharged molecule in vacuum, in its lowest form found, whatever its form in a real solid, liquid or vapour. Molecules are chosen to fill series, and some have never been made.", "series": ["Loss of NHMe from M(NHMe)3 as a radical, in the gas", "Loss of X from AsX3 as a radical, in the gas", "Loss of NHMe from As(NHMe)Z2 as a radical, in the gas"], "method": {"program": "The DFT code, in Gaussian basis sets, with all electrons and scalar relativity (X2C).", "structures": "Shapes, conformers and spins were searched with the learned potential OrbMol-v2. The lowest few of each spin were then relaxed in PBE0-D3(BJ), which also gave the harmonic vibrations. That used x2c-TZVPPall on C and H, and the energies' basis on other atoms.", "energies": "Single points on those structures, each with a search for lower electronic states, in x2c-TZVPPall (quadruple zeta from K on) with added diffuse functions, and with no counterpoise correction. Open shells are unrestricted, and so is a singlet where that lowers it. Each species has the spin that is lowest in ωB97M-V, which is the main method. ωB97M(2) is a double hybrid.", "CCSD(T)": "On restricted Hartree–Fock orbitals, in x2c-TZVPPall, plus MP2's change on going to x2c-QZVPPall with added diffuse functions. Hf to Hg instead have cc-pwCVTZ-PP and cc-pwCVQZ-PP, with core potentials. The valence is correlated, with any shells just under it, and the rest is frozen. It isn't extrapolated to a complete basis.", "thermal_terms": "An ideal gas at 1 bar, of rigid rotors with PBE0-D3(BJ)'s unscaled harmonic vibrations. The entropy of modes under about 100 cm⁻¹ is damped by Grimme's formula. Only one conformer counts, so entropies and free energies of floppy molecules are rough. All the methods share these terms, and the spin–orbit shift.", "charges_and_bond_orders": "Intrinsic charges and spin populations come from the DFT code's own form of intrinsic atomic orbitals, and bond orders are Wiberg–Mayer indices in similar orbitals.", "spin_orbit_coupling": "Only degenerate radicals' first-order lowering is counted, from their PBE0 orbitals, or for a free atom from the DFT code's built-in PBE atom."}, "check_against_measurements": "This reaction counts as unchecked, as the check had too few cases like it. On 36 measured main-group bond enthalpies (nearly all to H, halogens or alkyls, and none of them to Ga or In), ωB97M-V is off by a mean of 10 kJ/mol (3.1%), and passes the marks that were set beforehand.", "check_of_the_search": "Of 139 random reactions that were searched again, with 2.5 times the effort and other random starts, 0 of 263 species and 2 of 32 saddles came out over 4 kJ/mol lower. The largest fall in a barrier was 41 kJ/mol (13%). The reaction enthalpies moved by a mean of 0.1 kJ/mol (0.04%). That leaves out 1 whose repeat hadn't ended.", "products_less_reactants": {"enthalpy_at_298_K_kJ_per_mol": {"ωB97M-V": 269.3, "PBE0-D3(BJ)": 259.0, "r²SCAN-D4": 246.7, "ωB97M(2)": 279.2, "CCSD(T)": 273.9}, "agreement": "The 5 values agree on its sign. They span 32 kJ/mol, or 12% of ωB97M-V's.", "its_parts_kJ_per_mol": {"ωB97M-V electronic energy": 283.3, "spin–orbit shift": 0.0, "PBE0-D3(BJ) zero-point energy": -17.6, "heating to 298 K": 3.7}, "PBE0-D3(BJ)_entropy_at_298_K_J_per_mol_K": 188, "ωB97M-V_Gibbs_energy_at_1_bar_kJ_per_mol": {"298 K": 213, "500 K": 175, "700 K": 137}, "D3(BJ)_dispersion's_part_of_PBE0's_value_kJ_per_mol": 14.1}, "the_broken_bond_in_PBE0-D3(BJ)": {"ligand": "NHMe", "distances_Å": {"As–N": 1.857}, "bond_order": 0.87, "relaxed_force_constant_N_per_m": 292, "ligand's_intrinsic_charge_e": -0.3, "ligand's_Bader_charge_e": -0.48, "electronic_energy_to_part_the_unrelaxed_fragments_kJ_per_mol": 298, "their_relaxation_afterwards_kJ_per_mol": {"the rest": -22, "the ligand": -4}}, "ceilings_on_the_rate": {"method": "A rough ceiling, as no path was searched: the equilibrium constant, times the rate at which the two products would rejoin if every collision of hard spheres 5 Å across did so, and at most kT/h. A barrier to rejoining, a change of spin or the need to line up makes the real rate lower, perhaps by powers of ten. It's the forward rate alone, in the high-pressure limit, so a small molecule at a reactor's pressure can be far slower, and a surface far faster. The rates aren't checked against measurements, and an error of 10 kJ/mol changes one 8-fold at 300 °C. The methods share their entropies, whose error can be tenfold too, and isn't in the spread.", "200 °C": {"log10_of_the_rate_per_s": {"ωB97M-V": -10.0, "PBE0-D3(BJ)": -8.8, "r²SCAN-D4": -7.5, "ωB97M(2)": -11.0, "CCSD(T)": -10.5}, "spread_across_methods_in_powers_of_ten": 3.6, "in_ωB97M-V": {"set_by": "the products' parting", "ΔH_kJ_per_mol": 268, "log10_of_the_prefactor_of_exp(−ΔH/RT)_per_s": 19.7}}, "300 °C": {"log10_of_the_rate_per_s": {"ωB97M-V": -4.8, "PBE0-D3(BJ)": -3.9, "r²SCAN-D4": -2.7, "ωB97M(2)": -5.7, "CCSD(T)": -5.2}, "spread_across_methods_in_powers_of_ten": 3.0, "in_ωB97M-V": {"set_by": "the products' parting", "ΔH_kJ_per_mol": 267, "log10_of_the_prefactor_of_exp(−ΔH/RT)_per_s": 19.6}}, "400 °C": {"log10_of_the_rate_per_s": {"ωB97M-V": -1.2, "PBE0-D3(BJ)": -0.4, "r²SCAN-D4": 0.6, "ωB97M(2)": -2.0, "CCSD(T)": -1.6}, "spread_across_methods_in_powers_of_ten": 2.5, "in_ωB97M-V": {"set_by": "the products' parting", "ΔH_kJ_per_mol": 266, "log10_of_the_prefactor_of_exp(−ΔH/RT)_per_s": 19.5}}}, "species": [{"species": "As(NHMe)3", "name": "tris(methylamino)arsine", "formula": "C3H12AsN3", "spin": "singlet", "starts_relaxed": {"by the learned potential": 32, "by DFT, until clearly higher": 3}, "in_PBE0-D3(BJ)": {"bonds_to_the_centre": [{"ligand": "NHMe", "count": 1, "distances_Å": {"As–N": 1.857}, "bond_order": 0.87, "relaxed_force_constant_N_per_m": 292, "ligand's_intrinsic_charge_e": -0.3}, {"ligand": "NHMe", "count": 2, "distances_Å": {"As–N": 1.842}, "bond_order": 0.9, "relaxed_force_constant_N_per_m": 273, "ligand's_intrinsic_charge_e": -0.3}], "angles_degrees": {"N–As–N": [90, 94, 107]}, "centre's_charge_e": {"intrinsic": 0.92, "Bader": 1.48}, "dipole_moment_D": 0.83, "highest_filled_level_eV": -6.18, "orbital_gap_eV": 5.98, "zero_point_energy_kJ_per_mol": 429.9, "entropy_at_298_K_J_per_mol_K": 429, "strongest_harmonic_infrared_bands_[cm⁻¹,km/mol]": [[545, 99], [592, 108], [1111, 135], [1123, 89], [2990, 273]], "atoms_Å": "As 0.000 0.000 0.000; C -2.614 0.049 1.033; N -1.390 -0.732 0.991; H -3.097 0.196 0.057; H -2.393 1.034 1.447; H -3.334 -0.435 1.696; H -1.558 -1.667 0.642; C 0.680 1.035 2.594; N 0.341 1.337 1.221; H 0.554 1.921 3.221; H 1.705 0.666 2.731; H -0.005 0.270 2.964; H 0.902 2.072 0.817; C 2.452 -1.392 -0.030; N 1.080 -1.430 0.431; H 2.473 -1.117 -1.088; H 2.908 -2.382 0.053; H 3.093 -0.680 0.508; H 1.001 -1.673 1.410"}}, {"species": "As(NHMe)2", "name": "bis(methylamido)arsenic", "formula": "C2H8AsN2", "spin": "doublet", "⟨S²⟩_in_ωB97M-V": 0.753, "starts_relaxed": {"by the learned potential": 32, "by DFT, until clearly higher": 3}, "in_PBE0-D3(BJ)": {"bonds_to_the_centre": [{"ligand": "NHMe", "count": 2, "distances_Å": {"As–N": 1.837}, "bond_order": 1.02, "relaxed_force_constant_N_per_m": 283, "ligand's_intrinsic_charge_e": -0.26}], "angles_degrees": {"N–As–N": [93]}, "centre's_charge_e": {"intrinsic": 0.51, "Bader": 0.92}, "centre's_intrinsic_spin_population": 0.8, "dipole_moment_D": 0.8, "highest_filled_level_eV": -4.64, "orbital_gap_eV": 3.02, "zero_point_energy_kJ_per_mol": 283.7, "entropy_at_298_K_J_per_mol_K": 373, "strongest_harmonic_infrared_bands_[cm⁻¹,km/mol]": [[478, 68], [569, 142], [1119, 160], [2996, 211], [3072, 63]], "atoms_Å": "As 0.000 0.000 0.000; C -0.180 -1.327 2.487; N 0.662 -0.518 1.633; H 0.415 -1.774 3.286; H -1.012 -0.780 2.949; H -0.605 -2.148 1.904; H 1.113 0.243 2.122; C 1.625 1.537 -1.727; N 1.566 0.846 -0.457; H 1.674 0.873 -2.600; H 2.495 2.196 -1.755; H 0.740 2.167 -1.838; H 2.376 0.269 -0.278"}}, {"species": "NHMe", "name": "methylaminyl radical", "formula": "CH4N", "smiles": "C[NH]", "spin": "doublet", "⟨S²⟩_in_ωB97M-V": 0.754}], "run_times": ["search over shapes, conformers and spins, with the learned potential OrbMol-v2, 3 runs (6 to 19 atoms): 15 to 170 s each on 4 vCPUs (AMD EPYC).", "PBE0-D3(BJ) relaxations and vibrations, in the DFT code (19 atoms): 263 s on 8 vCPUs (AMD EPYC).", "single points in four functionals, with PBE0's charges and bond orders, in the DFT code (19 atoms): 92 s on 8 vCPUs (AMD EPYC).", "PBE0-D3(BJ) relaxations and vibrations, in the DFT code, 2 runs (6 to 13 atoms): 23 to 276 s each on 4 vCPUs (AMD EPYC).", "single points in four functionals, with PBE0's charges and bond orders, in the DFT code, 2 runs (6 to 13 atoms): 20 to 74 s each on 4 vCPUs (AMD EPYC).", "CCSD(T) in a triple-zeta basis, and MP2 in a quadruple-zeta one, in the DFT code, 2 runs (13 to 19 atoms): 258 to 398 s each on 16 vCPUs (Intel Xeon).", "CCSD(T) in a triple-zeta basis, and MP2 in a quadruple-zeta one, in the DFT code (6 atoms): 11 s on 4 vCPUs (AMD EPYC).", "PBE0-D3(BJ) single points of the two unrelaxed fragments, in the DFT code (13 atoms): 9 s on 4 vCPUs (AMD EPYC)."]}